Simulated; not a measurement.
{"formula": "YRh", "space_group": "Cmcm", "property": "orbital make-up of the electronic states", "method": {"name": "r²SCAN, with Löwdin's projections of the states", "program": "our DFT code", "known_error": "In our tests on 61 crystals, our DFT code and VASP agreed within 0.05 eV on a centre and 1 point on a share nine times in ten, but another choice of orbitals often changes a share by 10 to 60% of itself, and typically moves a centre by 0.1 eV, or by 0.3 for an early metal's d and 0.7 for a metal's p."}, "notes": ["Our DFT code projects the states on free atoms' orbitals, made orthogonal by Löwdin's method, and our own script averages over energy, so counts and shares are approximate.", "A shell's centre is the mean energy of the middle 80% of its filled states, over all its element's atoms, and its marks are the means around their 10% and 90% points. Its count includes its share of the bonds, so a formally empty shell has one too.", "Energies are from the Fermi level, and states are counted down to −12 eV, or −17 for Y 4d. A shell may have gaps between its marks, so its centre is a mean and needn't be a level. Weight in a distant band can pull a mark far out, and the centre too.", "Densities of states are of both spins, and are converged to about 5%, except beside narrow peaks and in dips. Those at the Fermi level are averaged over about 0.1 eV, so beside a steep edge they take in its tail.", "The rest of the states lies in shells that aren't named, such as most elements' outer s, or in no orbital, as between the atoms. Most metals' empty p shells aren't projected on, so their neighbours' counts and shares take in part of that weight.", "The d shell of Y is wide enough to take in part of the neighbours' states, so its weight in the filled states and at the Fermi level can be too high."], "values": {"filled_shells": {"Y 4d": {"electrons_per_atom": 1.9, "centre_eV": -1.99, "lower_mark_eV": -3.3, "upper_mark_eV": -0.5}, "Rh 4d": {"electrons_per_atom": 8.5, "centre_eV": -1.99, "lower_mark_eV": -3.2, "upper_mark_eV": -0.7}}, "states_at_the_fermi_level_per_eV_per_atom": 0.18, "mean_states_per_eV_per_atom_in_ranges_from_the_fermi_level": {"−1.5 to 0 eV": 1.46, "−0.3 to 0 eV": 0.35, "0 to 0.3 eV": 0.17, "0 to 1.5 eV": 0.56}, "shares_at_the_fermi_level_percent": {"Y 4d": 41, "Rh 4d": 33, "the rest": 26}, "states_at_the_fermi_level_per_eV_per_atom_of_its_element": {"Y 4d": 0.15, "Rh 4d": 0.12}}, "structure": {"cell": {"a": 3.81, "b": 10.61, "c": 4.166}, "sites": [["Y", "4c", 0, 0.1424, 0.25], ["Rh", "4c", 0, 0.416, 0.25]], "relaxed_in": "r²SCAN", "starting_structure": "a calculated one from the Alexandria database"}, "ground_state": {"method": "r²SCAN", "program": "our DFT code", "energy_above_hull_meV_per_atom": 66, "magnetic_order": "none"}, "notes_on_the_results": {"notes": ["Within 1.5 eV of the Fermi level the density of states, per eV and atom and averaged over about 0.1 eV, is highest (2.21) at −1.25 eV. It stays above half of that from −1.63 to −0.48 eV, which reaches beyond those 1.5 eV. Within 1.5 eV of the Fermi level it is lowest (0.13) at +0.05 eV.", "The remaining notes are on the crystal's structure and ground state.", "The crystal lies 66 meV per atom above another structure of this formula, a measured one (COD 2310893) in space group Pm-3m."]}, "run_times": {"this_property": ["Our DFT code, r²SCAN single point with density of states (4 atoms, 900 k-points, 5,184-point k-mesh for the density of states): 14 s on 16 vCPUs (AMD EPYC)."]}}